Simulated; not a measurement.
{"formula": "Y2Fe3Al", "space_group": "P6_3/mmc", "property": "relaxed structure and formation energy", "method": {"name": "r²SCAN", "program": "dft", "known_error": "On magnetic metals in our tests, it missed measured formation enthalpies by 0.08 eV per atom and volumes by 2% on average. Its competing phases and elements may have used any of our builds. Put on one zero, their energies agreed within 0.13 meV per atom in nine of ten, but about one magnetic run in fifty ended in another state."}, "notes": ["A learned potential took the relaxation's first steps, and DFT finished it. No distortion of lower symmetry was looked for, except any that an order of spins or orbitals brings, so the crystal may be unstable against one.", "The hull is built from a list of measured and predicted phases of these elements, in the same method. Most of those were relaxed by a learned potential and then loosely by DFT, which in a few left the potential's cell as it was.", "In our tests the cohesive energies of 22 transition metals missed by 0.4 eV per atom on average, and a compound carries its elements' errors in proportion.", "The states at the Fermi level are averaged over about 0.1 eV.", "The formation energy is relative to hcp Y (ferromagnetic in r²SCAN, unlike the real metal; the moments lower that metal by about 40 meV per Y atom), ferromagnetic bcc Fe and fcc Al.", "r²SCAN puts the magnetic metals Cr, Fe and Co too low in energy beside many of their compounds, so one that has been made can seem unstable, most of all where that element is among its competing phases. In our tests, the formation energies of CoSb, Co₂P, Zr₂Co, HfCo₂, FeGe, FeSi and Cr₃Si lay about 0.1 to 0.2 eV per atom above measured ones, but those of Pt's alloys with Cr or Fe (CrPt₃, FePt, FePt₃ and Fe₃Pt) lay about as far below.", "r²SCAN can give a metal moments that are too large, or that the real one lacks, and can choose the wrong order."], "structure": {"cell": {"a": 5.292, "c": 8.684}, "sites": [["Y", "4f", "1/3", "2/3", 0.0641], ["Fe", "6h", 0.8312, 0.6624, 0.25], ["Al", "2a", 0, 0, 0]], "relaxed_in": "r²SCAN", "before_relaxation": {"source": "a guess, made by putting other elements into a known structure and scaling its cell", "space_group": "P6_3/mmc", "cell": {"a": 5.196, "c": 8.373}, "sites": [["Y", "4f", "1/3", "2/3", 0.0654], ["Fe", "6h", 0.8262, 0.6524, 0.25], ["Al", "2a", 0, 0, 0]]}}, "values": {"formation_energy_eV_per_atom": -0.121, "energy_above_hull_meV_per_atom": 53, "cohesive_energy_eV_per_atom": 4.43, "band_gap_eV": 0.0, "states_at_fermi_level_per_eV_per_atom": 0.66, "unenhanced_sommerfeld_coefficient_mJ_per_K2_per_mol_of_atoms": 1.56, "density_g_per_cm3": 5.87, "volume_Å3_per_atom": 17.55, "magnetic_order": "antiferromagnetic", "kind_of_order_is_decided_in_this_method": true, "net_moment_μB_per_formula_unit": 0.0, "dimensions_of_bonding": 3, "is_polar": false, "nearest_neighbours_Å": {"Fe–Fe": 2.61, "Fe–Al": 2.67, "Y–Fe": 3.1}, "neighbours": {"Y": "9 Fe (6 at 3.10 and 3 at 3.12 Å), 3 Al at 3.11 Å and 4 Y (1 at 3.23 and 3 at 3.25 Å)", "Fe": "4 Fe (2 at 2.61 and 2 at 2.68 Å), 2 Al at 2.67 Å and 6 Y (4 at 3.10 and 2 at 3.12 Å) [icosahedron]", "Al": "6 Fe at 2.67 Å and 6 Y at 3.11 Å [icosahedron]"}, "lowest_mixture_of_other_formulas": [{"formula": "Y3Al2", "space_group": "I4/mcm", "share_of_atoms": 0.417, "formation_energy_eV_per_atom": -0.4, "structure_is_by_analogy": true}, {"formula": "Y6Fe23", "space_group": "Fm-3m", "share_of_atoms": 0.403, "formation_energy_eV_per_atom": -0.017, "structure_is_from": "the Materials Project"}, {"formula": "Fe", "share_of_atoms": 0.181}], "energy_above_that_mixture_meV_per_atom": 53}, "notes_on_the_results": {"notes": ["Another structure of this formula, one from the Materials Project in space group R-3m, lies 2 meV per atom above the crystal, which counts as a tie, and has nearly the same volume."]}, "run_times": {"relaxation_and_ground_state": ["The learned potential PET-OMat, first guess at the structure, which DFT may not use (12 atoms): 8 s on 4 vCPUs (AMD EPYC).", "r²SCAN single point, 2 runs (12 atoms, spin-polarised): 37 s (75 k-points) and 72 s (196 k-points, light settings) on 4 vCPUs (Intel Xeon).", "r²SCAN relaxation, 3 runs (12 atoms, 245 k-points, spin-polarised): from 16 s (6 steps) to 32 s (7 steps) on 16 vCPUs, summing to 67 s.", "r²SCAN single point, 4 runs (12 atoms, light settings): from 16 s (196 k-points) to 41 s (196 k-points, spin-polarised) on 4 vCPUs (Intel Xeon), summing to 2.0 min.", "r²SCAN single point, 13 runs (spin-polarised): from 7 s (24 atoms, 98 k-points, light settings) to 31 s (12 atoms, 196 k-points, light settings) on 16 vCPUs, summing to 4.3 min.", "r²SCAN single point with band energies (12 atoms, 600 k-points, bands at 112 k-points, spin-polarised): 45 s on 16 vCPUs (Intel Xeon).", "Together these used 1.9 vCPU-hours."]}}